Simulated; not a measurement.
{"material": "amorphous Si₁O₀.₈N₀.₈ on Si", "family": "amorphous insulators on silicon, germanium and other cubic channels", "design": {"channel": "Si", "host": "Si", "guest": null, "share": 0.5, "nitrogen": 0.5}, "what": "one periodic stack of amorphous Si₁O₀.₈N₀.₈ and Si(001), with two interfaces", "formula": "N50O49Si142", "method": "A stack is periodic, with two abrupt interfaces on Si(001), and has no native oxide, interlayer, hydrogen or fixed charge. The insulator has just enough extra anions to take the electrons of the faces' cut bonds. The insulator was melted and quenched between the faces by the learned potential PET-MAD, with every mass set to 25 u, under restraints that keep the channel whole, its back bonds free of anions, the anions apart and the film unpolarised. Then r²SCAN relaxed it for up to about eight steps at one k-point, with the channel's inner planes held, and lined up the two sides by the potentials at their atoms. The insulator's edges are medians over 5 cells of the glass alone, which PET-MAD quenched and r²SCAN relaxed. They are from PBE0 with 1/ε∞ of exact exchange, in one snapshot of PET-MAD's zero-point and 300 K vibrations. The channel's edges are HSE06's at r²SCAN's lattice, with the valence edge raised as spin–orbit coupling raises r²SCAN's. The code is our DFT code, but for the channel's lattice and spin–orbit shift and the glass's ε∞, which are VASP's.", "check_against_measurements": {"summary": "This method failed its check, against internal photoemission from one group on 12 channels and photoemission from seven groups on silicon. Between channels, a change in the insulator's conduction edge over the channel's valence edge was 0.68 eV off (root mean square), where 0.5 was allowed and predicting no change gives 0.70. A change of insulator was 0.69 eV off for electrons, against 0.64, and 0.87 for holes, against 0.92. Without silica, both were about twice as far off as predicting no change. Against internal photoemission, the conduction edges of insulators other than silica lay 0.5 eV too low on silicon, on average, and 0.5 eV too high on germanium. Barriers for holes were 0.7 eV too high on average, and Al₂O₃'s and HfO₂'s on silicon 0.9 to 2.3 eV too high. Nine of the alloy channels weren't compared, SiGe among them. The channel's gap, which the barrier for electrons subtracts, is unchecked, as are the density, the permittivity and the bonds.", "properties": {}}, "caveats": ["The potential feels no long-range field, and it sets where the ions near the interface end up, and so the interface's dipole. Melting eight pairs again in r²SCAN moved their mean barriers by up to 0.7 eV, and the standard errors leave that out.", "A stack has a gap if r²SCAN gives it over 0.3 eV at its one k-point. The others are averaged in, and the mean is unsound if they are the majority.", "By our own rule, a cell is partly crystallised if its cations' strongest Bragg peak is over half a perfect crystal's. Glassy ones have 0.15 to 0.4 of it, and some lie between.", "The hybrid's gaps of these glasses can miss those of real films by about 2 eV either way. Silica's is 9.9 eV against a measured 8.9 (Afanas'ev and Stesmans, 2000)."], "against_photoemission": "This very pair wasn't compared. In the check's SiO₂ on Si, the insulator's conduction edge over the channel's valence edge is 0.11 eV below the median of 3 series of measurements (whose values span 0.2 eV), and the barrier for holes is 1.13 eV above the median of 5 series of measurements (whose values span 0.5 eV). Nitrogen moves the valence edge, and this design may miss by another amount.", "this_stack": {"electron_barrier_ev": null, "hole_barrier_ev": null, "r2scan_gap_at_one_k_point_ev": 0.193}, "mean_of_all_stacks": {"electron_barrier_ev": null, "hole_barrier_ev": null, "percent_with_a_gap": 20.0}, "partly_crystallised": false, "strongest_bragg_peak_of_the_cations": 0.226, "mean_atom_of_the_channel_faces": {"bonds_to_insulator_anions": 1.875, "bonds_to_insulator_cations": 0.125, "bonds_along_the_face": 0.125, "share_with_under_four_bonds": 0.062}, "largest_force_left_ev_angstrom": 0.096, "quench_ps": 13.8, "structure_from_learned_potential": {"lattice_angstrom": [[10.88, 0.0, 0.0], [0.0, 10.88, 0.0], [0.0, 0.0, 30.762]], "sites_fractional": [["Si", 0.0189, 0.0004, 0.4334], ["Si", 0.2199, 0.2172, 0.4479], ["Si", 0.0144, 0.5174, 0.4477], ["Si", 0.2429, 0.7134, 0.4473], ["Si", 0.5221, 0.0535, 0.4521], ["Si", 0.7388, 0.2291, 0.4305], ["Si", 0.5458, 0.5568, 0.443], ["Si", 0.7161, 0.7132, 0.4472], ["Si", 0.1142, 0.3649, 0.4028], ["Si", 0.3727, 0.1278, 0.4003], ["Si", 0.1483, 0.8677, 0.3973], ["Si", 0.3853, 0.6261, 0.3978], ["Si", 0.6205, 0.385, 0.3989], ["Si", 0.8781, 0.1129, 0.3907], ["Si", 0.6194, 0.8812, 0.4072], ["Si", 0.871, 0.6254, 0.4003], ["Si", 0.9992, 0.2511, 0.3527], ["Si", 0.2597, 0.0008, 0.3532], ["Si", 0.0018, 0.7505, 0.3556], ["Si", 0.2492, 0.493, 0.3572], ["Si", 0.4953, 0.2553, 0.3553], ["Si", 0.7422, 0.9884, 0.3538], ["Si", 0.5027, 0.7597, 0.3555], ["Si", 0.7515, 0.5015, 0.3541], ["Si", 0.125, 0.125, 0.3095], ["Si", 0.375, 0.375, 0.3095], ["Si", 0.125, 0.625, 0.3095], ["Si", 0.375, 0.875, 0.3095], ["Si", 0.625, 0.125, 0.3095], ["Si", 0.875, 0.375, 0.3095], ["Si", 0.625, 0.625, 0.3095], ["Si", 0.875, 0.875, 0.3095], ["Si", 0.0, 0.0, 0.2653], ["Si", 0.25, 0.25, 0.2653], ["Si", 0.0, 0.5, 0.2653], ["Si", 0.25, 0.75, 0.2653], ["Si", 0.5, 0.0, 0.2653], ["Si", 0.75, 0.25, 0.2653], ["Si", 0.5, 0.5, 0.2653], ["Si", 0.75, 0.75, 0.2653], ["Si", 0.125, 0.375, 0.221], ["Si", 0.375, 0.125, 0.221], ["Si", 0.125, 0.875, 0.221], ["Si", 0.375, 0.625, 0.221], ["Si", 0.625, 0.375, 0.221], ["Si", 0.875, 0.125, 0.221], ["Si", 0.625, 0.875, 0.221], ["Si", 0.875, 0.625, 0.221], ["Si", 0.0, 0.25, 0.1768], ["Si", 0.25, 0.0, 0.1768], ["Si", 0.0, 0.75, 0.1768], ["Si", 0.25, 0.5, 0.1768], ["Si", 0.5, 0.25, 0.1768], ["Si", 0.75, 0.0, 0.1768], ["Si", 0.5, 0.75, 0.1768], ["Si", 0.75, 0.5, 0.1768], ["Si", 0.125, 0.125, 0.1326], ["Si", 0.375, 0.375, 0.1326], ["Si", 0.125, 0.625, 0.1326], ["Si", 0.375, 0.875, 0.1326], ["Si", 0.625, 0.125, 0.1326], ["Si", 0.875, 0.375, 0.1326], ["Si", 0.625, 0.625, 0.1326], ["Si", 0.875, 0.875, 0.1326], ["Si", 0.001, 0.0048, 0.0868], ["Si", 0.2519, 0.251, 0.0824], ["Si", 0.006, 0.4954, 0.0898], ["Si", 0.2379, 0.7594, 0.0902], ["Si", 0.4986, 0.0083, 0.0866], ["Si", 0.7473, 0.2477, 0.0842], ["Si", 0.5025, 0.4993, 0.09], ["Si", 0.7506, 0.7475, 0.0904], ["Si", 0.123, 0.3869, 0.0386], ["Si", 0.3912, 0.1354, 0.034], ["Si", 0.1259, 0.8843, 0.0403], ["Si", 0.3694, 0.6308, 0.0541], ["Si", 0.6267, 0.3882, 0.0403], ["Si", 0.8786, 0.1219, 0.039], ["Si", 0.6309, 0.8772, 0.0483], ["Si", 0.8854, 0.6266, 0.0497], ["Si", 0.976, 0.2798, 0.9944], ["Si", 0.2923, 0.9701, 0.9969], ["Si", 0.9766, 0.7635, 0.0016], ["Si", 0.2638, 0.5221, 0.0003], ["Si", 0.4795, 0.3276, 0.9864], ["Si", 0.7657, 0.9675, 0.9986], ["Si", 0.487, 0.7582, 0.0113], ["Si", 0.7829, 0.4964, 0.0023], ["N", 0.5126, 0.6903, 0.8202], ["N", 0.072, 0.6338, 0.6668], ["Si", 0.6249, 0.7272, 0.8608], ["N", 0.3231, 0.2938, 0.4767], ["Si", 0.4317, 0.6729, 0.5216], ["Si", 0.3759, 0.7214, 0.9437], ["Si", 0.1867, 0.1674, 0.592], ["Si", 0.3041, 0.1126, 0.7502], ["N", 0.8352, 0.5483, 0.6562], ["N", 0.841, 0.4038, 0.8068], ["O", 0.4904, 0.9907, 0.6645], ["O", 0.5069, 0.0868, 0.8124], ["N", 0.1273, 0.3549, 0.7009], ["N", 0.9931, 0.8508, 0.8467], ["N", 0.662, 0.0294, 0.7403], ["Si", 0.4244, 0.6206, 0.8613], ["O", 0.4258, 0.2268, 0.8786], ["Si", 0.6896, 0.3614, 0.8101], ["O", 0.9456, 0.8764, 0.453], ["O", 0.8231, 0.9886, 0.6102], ["O", 0.0358, 0.1228, 0.6682], ["Si", 0.0585, 0.2306, 0.8955], ["O", 0.5825, 0.3984, 0.7744], ["O", 0.9148, 0.7677, 0.6259], ["Si", 0.7649, 0.4052, 0.6514], ["O", 0.1985, 0.9417, 0.5342], ["N", 0.8416, 0.8289, 0.9797], ["N", 0.9654, 0.6486, 0.8025], ["Si", 0.1915, 0.4653, 0.8568], ["N", 0.2487, 0.0626, 0.6292], ["N", 0.9648, 0.4966, 0.4972], ["O", 0.6191, 0.1928, 0.679], ["O", 0.2396, 0.0381, 0.9527], ["N", 0.6686, 0.8075, 0.9085], ["Si", 0.7011, 0.6868, 0.549], ["N", 0.382, 0.8465, 0.9799], ["Si", 0.8504, 0.8189, 0.8691], ["Si", 0.8964, 0.2287, 0.8122], ["Si", 0.3536, 0.6458, 0.7118], ["O", 0.1648, 0.8389, 0.9134], ["N", 0.9274, 0.9631, 0.5286], ["O", 0.1592, 0.342, 0.8856], ["N", 0.27, 0.2659, 0.7583], ["O", 0.1913, 0.7734, 0.8074], ["Si", 0.8095, 0.0265, 0.5592], ["Si", 0.5852, 0.5485, 0.9405], ["Si", 0.0988, 0.5219, 0.7044], ["N", 0.4973, 0.5934, 0.7285], ["O", 0.4674, 0.5575, 0.4896], ["Si", 0.789, 0.8497, 0.6273], ["N", 0.5022, 0.6539, 0.9677], ["Si", 0.2848, 0.8535, 0.782], ["O", 0.4236, 0.0117, 0.4921], ["Si", 0.6923, 0.9732, 0.9123], ["N", 0.4406, 0.9641, 0.5778], ["Si", 0.6366, 0.1012, 0.7883], ["N", 0.1278, 0.2971, 0.6164], ["Si", 0.1665, 0.7534, 0.6497], ["N", 0.6347, 0.3723, 0.6194], ["N", 0.7318, 0.5809, 0.9575], ["N", 0.2525, 0.5277, 0.7236], ["Si", 0.5769, 0.8828, 0.5613], ["Si", 0.9489, 0.619, 0.6274], ["Si", 0.07, 0.7205, 0.8351], ["O", 0.7688, 0.6291, 0.7495], ["Si", 0.4086, 0.0494, 0.624], ["N", 0.1283, 0.6134, 0.8729], ["N", 0.3682, 0.7727, 0.748], ["O", 0.9991, 0.2433, 0.7704], ["O", 0.3486, 0.3998, 0.9901], ["N", 0.3813, 0.738, 0.8902], ["Si", 0.1418, 0.6877, 0.9244], ["O", 0.8391, 0.6241, 0.5663], ["O", 0.4456, 0.1968, 0.6239], ["Si", 0.7777, 0.728, 0.942], ["Si", 0.1532, 0.4367, 0.5917], ["N", 0.0303, 0.534, 0.5877], ["O", 0.6055, 0.3732, 0.8536], ["N", 0.9659, 0.5008, 0.7344], ["O", 0.9437, 0.2574, 0.863], ["N", 0.3205, 0.707, 0.662], ["N", 0.64, 0.1497, 0.4679], ["Si", 0.0653, 0.0404, 0.5225], ["O", 0.9304, 0.0771, 0.8133], ["O", 0.4514, 0.3702, 0.5559], ["O", 0.6276, 0.5555, 0.5574], ["O", 0.889, 0.3117, 0.6534], ["N", 0.0916, 0.0749, 0.8836], ["O", 0.5781, 0.5914, 0.8862], ["O", 0.2119, 0.0486, 0.7167], ["Si", 0.3471, 0.0231, 0.5366], ["Si", 0.1506, 0.0264, 0.67], ["Si", 0.5932, 0.4136, 0.5647], ["O", 0.4412, 0.1198, 0.7318], ["Si", 0.0328, 0.2713, 0.66], ["O", 0.0259, 0.2382, 0.9466], ["N", 0.678, 0.7941, 0.593], ["N", 0.36, 0.4742, 0.8603], ["Si", 0.9666, 0.5877, 0.539], ["O", 0.3325, 0.0056, 0.8743], ["O", 0.2154, 0.4015, 0.5457], ["Si", 0.9157, 0.8237, 0.5018], ["O", 0.6686, 0.3429, 0.5282], ["O", 0.1321, 0.6149, 0.4444], ["Si", 0.3315, 0.3141, 0.5296], ["N", 0.2982, 0.1671, 0.5524], ["O", 0.5767, 0.0259, 0.8844], ["O", 0.2931, 0.9986, 0.7873], ["N", 0.527, 0.3998, 0.935], ["N", 0.1026, 0.0943, 0.4714], ["Si", 0.555, 0.0764, 0.7018], ["O", 0.8719, 0.3854, 0.9843], ["O", 0.1169, 0.882, 0.6692], ["O", 0.2628, 0.5004, 0.6209], ["N", 0.4482, 0.3686, 0.6927], ["N", 0.6903, 0.0397, 0.96], ["N", 0.8299, 0.9702, 0.8835], ["Si", 0.4779, 0.367, 0.8817], ["O", 0.8087, 0.1712, 0.5497], ["Si", 0.4558, 0.0857, 0.8651], ["N", 0.288, 0.7294, 0.5035], ["O", 0.848, 0.85, 0.7561], ["N", 0.2023, 0.7441, 0.5944], ["O", 0.4077, 0.6259, 0.5717], ["Si", 0.1215, 0.3221, 0.7654], ["N", 0.8431, 0.2738, 0.4673], ["Si", 0.5324, 0.2886, 0.6513], ["N", 0.1121, 0.4368, 0.8052], ["N", 0.2552, 0.6197, 0.9545], ["Si", 0.963, 0.4941, 0.7917], ["Si", 0.208, 0.9835, 0.9052], ["Si", 0.7456, 0.2334, 0.5068], ["N", 0.7516, 0.7562, 0.8303], ["O", 0.7421, 0.8693, 0.6779], ["N", 0.0315, 0.737, 0.5255], ["Si", 0.7248, 0.8858, 0.7293], ["N", 0.5513, 0.7694, 0.525], ["N", 0.733, 0.2067, 0.8046], ["Si", 0.5621, 0.4487, 0.725], ["Si", 0.512, 0.7118, 0.7656], ["Si", 0.8352, 0.7224, 0.7848], ["O", 0.6136, 0.8063, 0.7495], ["Si", 0.9679, 0.0056, 0.8571], ["Si", 0.8227, 0.5338, 0.7129], ["N", 0.7065, 0.426, 0.7039], ["O", 0.8781, 0.7067, 0.9028], ["O", 0.6717, 0.9875, 0.5428], ["N", 0.7798, 0.7429, 0.4992], ["Si", 0.1762, 0.7792, 0.5405], ["Si", 0.2976, 0.3737, 0.7134], ["O", 0.0646, 0.1192, 0.5667], ["O", 0.0327, 0.6839, 0.9607], ["Si", 0.314, 0.6383, 0.6105]]}, "structure_after_r2scan": {"lattice_angstrom": [[10.88, 0.0, 0.0], [0.0, 10.88, 0.0], [0.0, 0.0, 30.762]], "sites_fractional": [["Si", 0.0181, 0.0009, 0.4323], ["Si", 0.2171, 0.2159, 0.4487], ["Si", 0.013, 0.5194, 0.4481], ["Si", 0.242, 0.714, 0.4472], ["Si", 0.5214, 0.0551, 0.4522], ["Si", 0.7488, 0.2273, 0.4327], ["Si", 0.5461, 0.5546, 0.4436], ["Si", 0.7141, 0.7118, 0.4483], ["Si", 0.1148, 0.3656, 0.4019], ["Si", 0.373, 0.1288, 0.3993], ["Si", 0.1487, 0.8675, 0.3975], ["Si", 0.386, 0.6251, 0.3983], ["Si", 0.625, 0.3821, 0.4012], ["Si", 0.8773, 0.112, 0.3899], ["Si", 0.6189, 0.8795, 0.4066], ["Si", 0.8694, 0.6271, 0.3997], ["Si", 0.999, 0.2505, 0.3525], ["Si", 0.2589, 0.0005, 0.3532], ["Si", 0.0024, 0.7506, 0.3559], ["Si", 0.2496, 0.4938, 0.3574], ["Si", 0.4985, 0.2573, 0.356], ["Si", 0.7416, 0.988, 0.3538], ["Si", 0.5016, 0.7583, 0.3553], ["Si", 0.7503, 0.5003, 0.3544], ["Si", 0.125, 0.125, 0.3095], ["Si", 0.375, 0.375, 0.3095], ["Si", 0.125, 0.625, 0.3095], ["Si", 0.375, 0.875, 0.3095], ["Si", 0.625, 0.125, 0.3095], ["Si", 0.875, 0.375, 0.3095], ["Si", 0.625, 0.625, 0.3095], ["Si", 0.875, 0.875, 0.3095], ["Si", 0.0, 0.0, 0.2653], ["Si", 0.25, 0.25, 0.2653], ["Si", 0.0, 0.5, 0.2653], ["Si", 0.25, 0.75, 0.2653], ["Si", 0.5, 0.0, 0.2653], ["Si", 0.75, 0.25, 0.2653], ["Si", 0.5, 0.5, 0.2653], ["Si", 0.75, 0.75, 0.2653], ["Si", 0.125, 0.375, 0.221], ["Si", 0.375, 0.125, 0.221], ["Si", 0.125, 0.875, 0.221], ["Si", 0.375, 0.625, 0.221], ["Si", 0.625, 0.375, 0.221], ["Si", 0.875, 0.125, 0.221], ["Si", 0.625, 0.875, 0.221], ["Si", 0.875, 0.625, 0.221], ["Si", 0.0, 0.25, 0.1768], ["Si", 0.25, 0.0, 0.1768], ["Si", 0.0, 0.75, 0.1768], ["Si", 0.25, 0.5, 0.1768], ["Si", 0.5, 0.25, 0.1768], ["Si", 0.75, 0.0, 0.1768], ["Si", 0.5, 0.75, 0.1768], ["Si", 0.75, 0.5, 0.1768], ["Si", 0.125, 0.125, 0.1326], ["Si", 0.375, 0.375, 0.1326], ["Si", 0.125, 0.625, 0.1326], ["Si", 0.375, 0.875, 0.1326], ["Si", 0.625, 0.125, 0.1326], ["Si", 0.875, 0.375, 0.1326], ["Si", 0.625, 0.625, 0.1326], ["Si", 0.875, 0.875, 0.1326], ["Si", 0.0016, 0.0041, 0.0869], ["Si", 0.2512, 0.2515, 0.0825], ["Si", 0.0049, 0.4952, 0.0901], ["Si", 0.2385, 0.7578, 0.0903], ["Si", 0.4987, 0.0071, 0.0866], ["Si", 0.7479, 0.2465, 0.0844], ["Si", 0.5012, 0.4992, 0.0902], ["Si", 0.7497, 0.7479, 0.0909], ["Si", 0.1209, 0.386, 0.0387], ["Si", 0.3876, 0.1325, 0.0338], ["Si", 0.1243, 0.881, 0.0403], ["Si", 0.3677, 0.6282, 0.0538], ["Si", 0.6245, 0.3867, 0.0407], ["Si", 0.8782, 0.1195, 0.0389], ["Si", 0.6295, 0.8747, 0.0479], ["Si", 0.8823, 0.6247, 0.0504], ["Si", 0.9733, 0.2786, 0.9953], ["Si", 0.288, 0.9665, 0.9967], ["Si", 0.9744, 0.759, 0.0022], ["Si", 0.2609, 0.5197, 0.0003], ["Si", 0.476, 0.3249, 0.9876], ["Si", 0.7643, 0.9656, 0.9995], ["Si", 0.4856, 0.7547, 0.0114], ["Si", 0.7801, 0.4943, 0.0032], ["N", 0.5064, 0.6818, 0.8201], ["N", 0.0637, 0.6336, 0.6655], ["Si", 0.6141, 0.724, 0.862], ["N", 0.3202, 0.2939, 0.4767], ["Si", 0.4299, 0.6736, 0.5215], ["Si", 0.373, 0.719, 0.9438], ["Si", 0.1832, 0.1701, 0.5909], ["Si", 0.2997, 0.1136, 0.7498], ["N", 0.8285, 0.5474, 0.6557], ["N", 0.8329, 0.4, 0.8066], ["O", 0.4792, 0.9924, 0.6657], ["O", 0.5016, 0.0795, 0.8147], ["N", 0.1183, 0.3553, 0.7005], ["N", 0.9806, 0.8485, 0.8471], ["N", 0.6532, 0.0263, 0.7405], ["Si", 0.4183, 0.6146, 0.8612], ["O", 0.4169, 0.2223, 0.879], ["Si", 0.6812, 0.358, 0.8099], ["O", 0.9426, 0.8813, 0.454], ["O", 0.8167, 0.9909, 0.6114], ["O", 0.0325, 0.123, 0.6683], ["Si", 0.0491, 0.2275, 0.8954], ["O", 0.5753, 0.3969, 0.774], ["O", 0.9077, 0.7715, 0.6284], ["Si", 0.7584, 0.4045, 0.651], ["O", 0.1957, 0.9449, 0.5339], ["N", 0.8406, 0.8262, 0.9803], ["N", 0.9542, 0.646, 0.8034], ["Si", 0.1828, 0.4622, 0.8562], ["N", 0.2425, 0.0622, 0.6274], ["N", 0.9557, 0.5032, 0.4966], ["O", 0.6125, 0.1929, 0.6792], ["O", 0.2331, 0.0322, 0.9524], ["N", 0.6668, 0.8045, 0.9087], ["Si", 0.6982, 0.6891, 0.55], ["N", 0.3793, 0.8432, 0.9803], ["Si", 0.8372, 0.8169, 0.8699], ["Si", 0.8875, 0.2267, 0.8119], ["Si", 0.3467, 0.645, 0.7115], ["O", 0.159, 0.8334, 0.9123], ["N", 0.9232, 0.9671, 0.5296], ["O", 0.1502, 0.3385, 0.8847], ["N", 0.2598, 0.2648, 0.7574], ["O", 0.1772, 0.7765, 0.8063], ["Si", 0.805, 0.0293, 0.5602], ["Si", 0.5826, 0.5437, 0.9411], ["Si", 0.0903, 0.5231, 0.7033], ["N", 0.4891, 0.5907, 0.7284], ["O", 0.4682, 0.5569, 0.4906], ["Si", 0.7823, 0.8524, 0.6282], ["N", 0.4995, 0.6506, 0.9676], ["Si", 0.2736, 0.8534, 0.7809], ["O", 0.4225, 0.0136, 0.4921], ["Si", 0.6846, 0.9716, 0.9134], ["N", 0.437, 0.9653, 0.5777], ["Si", 0.6282, 0.0969, 0.7889], ["N", 0.1247, 0.2986, 0.6165], ["Si", 0.159, 0.7525, 0.6491], ["N", 0.628, 0.3716, 0.6193], ["N", 0.7288, 0.5777, 0.9581], ["N", 0.2439, 0.5281, 0.7227], ["Si", 0.5731, 0.8837, 0.5615], ["Si", 0.9366, 0.6211, 0.6245], ["Si", 0.0595, 0.7196, 0.8351], ["O", 0.7595, 0.6247, 0.7501], ["Si", 0.4021, 0.0493, 0.6237], ["N", 0.122, 0.6114, 0.8723], ["N", 0.3597, 0.7687, 0.7491], ["O", 0.9891, 0.2432, 0.7697], ["O", 0.3443, 0.3962, 0.9897], ["N", 0.3844, 0.7358, 0.8901], ["Si", 0.1357, 0.6834, 0.9244], ["O", 0.8412, 0.6306, 0.5693], ["O", 0.4395, 0.1962, 0.6239], ["Si", 0.775, 0.7249, 0.943], ["Si", 0.1496, 0.438, 0.591], ["N", 0.0277, 0.5355, 0.587], ["O", 0.5963, 0.3673, 0.8532], ["N", 0.9583, 0.5023, 0.734], ["O", 0.9343, 0.2543, 0.863], ["N", 0.3133, 0.7069, 0.662], ["N", 0.6403, 0.1484, 0.4678], ["Si", 0.0604, 0.0448, 0.5216], ["O", 0.9234, 0.0757, 0.8126], ["O", 0.4435, 0.3767, 0.5573], ["O", 0.6312, 0.5547, 0.5582], ["O", 0.8837, 0.3117, 0.653], ["N", 0.0806, 0.0708, 0.884], ["O", 0.5744, 0.5855, 0.8867], ["O", 0.2179, 0.0477, 0.7137], ["Si", 0.3449, 0.0261, 0.5363], ["Si", 0.1468, 0.0261, 0.6687], ["Si", 0.5873, 0.4148, 0.5648], ["O", 0.4403, 0.1253, 0.7345], ["Si", 0.0277, 0.2713, 0.6593], ["O", 0.0203, 0.2376, 0.9467], ["N", 0.6728, 0.7951, 0.5939], ["N", 0.3518, 0.4695, 0.8607], ["Si", 0.9657, 0.5921, 0.5387], ["O", 0.3208, 0.0018, 0.8735], ["O", 0.2093, 0.4017, 0.5449], ["Si", 0.913, 0.8277, 0.5023], ["O", 0.6552, 0.34, 0.5277], ["O", 0.1312, 0.6147, 0.4457], ["Si", 0.3279, 0.3168, 0.5296], ["N", 0.2967, 0.1695, 0.5522], ["O", 0.5616, 0.019, 0.8882], ["O", 0.2835, 0.9989, 0.7862], ["N", 0.5232, 0.3945, 0.9354], ["N", 0.1018, 0.0957, 0.4707], ["Si", 0.5482, 0.0771, 0.7023], ["O", 0.8686, 0.3835, 0.9853], ["O", 0.1117, 0.8819, 0.6691], ["O", 0.2599, 0.5015, 0.6199], ["N", 0.4404, 0.3677, 0.6924], ["N", 0.6906, 0.0379, 0.9605], ["N", 0.8174, 0.9701, 0.882], ["Si", 0.4709, 0.3619, 0.8824], ["O", 0.7985, 0.1748, 0.5534], ["Si", 0.446, 0.0802, 0.8664], ["N", 0.2865, 0.7305, 0.5038], ["O", 0.8382, 0.8463, 0.7565], ["N", 0.1994, 0.7465, 0.594], ["O", 0.4073, 0.6291, 0.5723], ["Si", 0.1121, 0.3204, 0.7647], ["N", 0.8457, 0.2716, 0.4718], ["Si", 0.5256, 0.2882, 0.6511], ["N", 0.1037, 0.4347, 0.8045], ["N", 0.2513, 0.6173, 0.954], ["Si", 0.9537, 0.4922, 0.7914], ["Si", 0.1979, 0.9796, 0.905], ["Si", 0.7422, 0.2345, 0.5085], ["N", 0.74, 0.7525, 0.8308], ["O", 0.7311, 0.8689, 0.6784], ["N", 0.0293, 0.7417, 0.5258], ["Si", 0.7153, 0.8833, 0.7297], ["N", 0.5507, 0.7687, 0.5256], ["N", 0.7246, 0.2037, 0.8042], ["Si", 0.5548, 0.4468, 0.7247], ["Si", 0.5037, 0.7075, 0.7659], ["Si", 0.8241, 0.7196, 0.7855], ["O", 0.605, 0.8038, 0.7508], ["Si", 0.9563, 0.0033, 0.8568], ["Si", 0.8152, 0.5337, 0.7123], ["N", 0.699, 0.4262, 0.7032], ["O", 0.8733, 0.7047, 0.903], ["O", 0.6688, 0.987, 0.5431], ["N", 0.7793, 0.7417, 0.5006], ["Si", 0.1745, 0.7828, 0.5402], ["Si", 0.2886, 0.3749, 0.7127], ["O", 0.0614, 0.1259, 0.565], ["O", 0.0279, 0.6778, 0.961], ["Si", 0.3101, 0.6403, 0.6102]]}, "definitions": "The barrier for holes is the channel's valence edge less the insulator's, and that for electrons is the insulator's conduction edge less the channel's. By our own rule, the glass's valence edge passes over one filled level for every 20 anions, which in oxides usually puts it 0.2 to 0.7 eV under the highest, and with nitrogen can put it further. Its conduction edge passes over up to as many empty levels that are spread over fewer than ten atoms.", "notes_on_the_results": {"why_null": "Most of this design's stacks have no gap, so charge can cross their interfaces and pin the line-up. The mean barriers are left null, as are those of each stack with no gap."}, "run_times": ["r²SCAN and HSE06 on the channel's crystal in our DFT code (8 atoms): 26 s on 16 vCPUs (Intel Xeon).", "melt, quench and vibrations of the glass with PET-MAD, 6 runs (125 atoms): 1,807 to 3,124 s each on 4 vCPUs (AMD EPYC).", "r²SCAN relaxation of the glass in our DFT code, 5 runs (125 atoms): 89 to 434 s each on 16 vCPUs (AMD EPYC).", "levels of the glass in our DFT code, once with HSE06 and twice with dielectric-dependent PBE0, 5 runs (125 atoms): 281 to 481 s each on 16 vCPUs (AMD EPYC, Intel Xeon).", "r²SCAN relaxation of the glass in our DFT code, with no result: 279 s on 16 vCPUs (AMD EPYC).", "melt and quench of the insulator on the channel with PET-MAD, 10 runs (241 atoms): 1,400 to 1,699 s each on 16 vCPUs (AMD EPYC, Intel Xeon).", "r²SCAN relaxation of the stack in our DFT code, 10 runs (241 atoms): 78 to 253 s each on 16 vCPUs (AMD EPYC, Intel Xeon)."]}